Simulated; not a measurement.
{"subject": "Segregation of Si in place of Ru to the coincidence interface of RuAl(110) with Ti(0001)", "series": ["Guests in place of Ru at the coincidence interface of RuAl(110) with Ti(0001), in which the guest changes", "Si in place of Ru at the interfaces of RuAl (CsCl type), in which the other material or the faces that meet changes"], "method": "Plane-wave PAW r²SCAN, at a cutoff of 450 eV, with no spin–orbit coupling, zero-point energy or entropy. The periodic cell has 192 sites and one guest for every 1.26 nm² of the interface, 9.9 Å from its images. Its size is fixed, and its second interface, whose atoms are held, is 12.8 Å away across the RuAl. The learned potential PET-MAD proposed forms at the interface from 85 starts. r²SCAN relaxed 13 of those forms, mostly the likeliest to be lowest. The perfect crystal, in a cell of 128 sites, was searched likewise. Throughout, the perfect crystal included, the guest replaces one Ru atom. It may prefer another sort of site, which isn't compared here. A guest beside a vacancy wasn't tried, and a large one may lie lower there. Nor was it tried on the sites of the Ti or inside that, where it may lie lower. Relaxations ran to 0.015 eV/Å, looser than the program's default, on 3 k-points with a Gaussian smearing of 0.25 eV. Each energy is a single point on 20 k-points, at a smearing of 0.15 eV, with a search for lower electronic states, extrapolated to no smearing. In those the program solves a few k-points and interpolates to the rest, which isn't its default, and the search's trials take a coarser mesh. The other cells' meshes are about as dense. The other methods are such single points on r²SCAN's lowest structures, scaled to their own volume of RuAl: PBEsol (360 eV, lengths × 0.9975) and RPBE (360 eV, lengths × 1.0131). Neighbours are an element's atoms up to 1.25 times as far as its nearest. A Bader charge is left out where the program warned that the basins are ill-defined. A segregation energy is a form's energy less that of the guest's lowest form in the perfect crystal, so a negative one means that the interface binds it. The perfect crystal's lowest form was also relaxed in r²SCAN in a cell of 432 sites. That changes its lowest energy by -0.11 eV in r²SCAN, and the segregation energies count from there. PBEsol and RPBE take r²SCAN's change. Whether the guest would dissolve or precipitate isn't tested.", "known_errors": "In our tests on 6 cases at interfaces, twice the area moved the lowest segregation energy by 0.04 eV on average (8% of the mean size, and at most 0.11 eV), and the change in the work of separation by 0.07 eV on average (8% of the mean size, and at most 0.18 eV). Harder searches on other potentials found a form over 0.05 eV lower, in the bulk or at the interface, in none of 20 random cases, and on the faces in 4 of 20. None of those tests had a compound wire or SiO2. ", "lab_check": "Too few measurements could be compared to pass or fail our segregation energies at interfaces. Against the only one, a loosely measured enthalpy at Al's interface with Al₂O₃, r²SCAN bound the guest too weakly, by 57% of the measured size.", "clean_interface": {"method": "r²SCAN", "surface_cells_of_wire_and_partner": [10, 18], "angle_between_their_shortest_lattice_vectors_deg": 5.3, "wire_strain_percent": 0, "partner_principal_strains_percent": [-2.2, -4.2], "wire_thickness_A": 12.8, "partner_thickness_A": 9.5, "wire_atoms_in_a_full_layer": 20, "wire_atoms_added_at_the_interface": 0, "wires_outer_layers": [{"atoms": 20, "spacing_from_the_partners_first_layer_A": 2.24}], "pairs_across_the_interface": {"Al-Ti": {"shortest_A": 2.73, "within_3.37_A": {"pairs_per_nm2": 25.4, "mean_A": 2.95}}, "Ru-Ti": {"shortest_A": 2.46, "within_3.67_A": {"pairs_per_nm2": 31.8, "mean_A": 2.91}}}, "work_of_separation_J_m2": 4.82, "work_of_parting_one_layer_within_the_wire_J_m2": 4.22, "found_by": "learned potentials' searches over translations and the number of the wire's formula units, with the lowest forms relaxed in r²SCAN. The orientation and termination were chosen, and the interface was kept sharp."}, "in_the_perfect_crystal": [{"form": "in place of Ru", "r²SCAN": {"site_without_the_guest": {"neighbours": "8 Al at a mean 2.58 Å and 6 Ru at a mean 2.98 Å", "Voronoi_volume_A3": 13.3}, "guest_to_neighbours_A": {"Al": [2.71, 2.71, 2.71, 2.71, 2.71, 2.71, 2.71, 2.71], "Ru": [2.87, 2.88, 2.88, 2.88, 2.88, 2.88]}, "guest_Voronoi_volume_A3": 14.2, "largest_move_of_the_host_A": 0.13, "guest_Bader_charge_e": -0.94}}], "at_the_interface": [{"form": "in place of Ru, 3.3 Å from the plane", "such_places_per_nm2": 0.79, "r²SCAN": {"site_without_the_guest": {"neighbours": "8 Al at a mean 2.57 Å and 6 Ru at a mean 3.04 Å", "Voronoi_volume_A3": 13.3}, "guest_off_that_site_A": 0.33, "guest_to_neighbours_A": {"Ru": [2.55, 2.56, 2.84, 2.86], "Al": [2.56, 2.56, 2.72, 2.72, 2.73, 2.73, 2.82, 2.83]}, "guest_Voronoi_volume_A3": 14.0, "largest_move_of_the_host_A": 0.22, "guest_Bader_charge_e": -0.85, "segregation_energy_eV": 0.03}}, {"form": "in place of Ru, 3.3 Å from the plane", "such_places_per_nm2": 0.79, "r²SCAN": {"site_without_the_guest": {"neighbours": "8 Al at a mean 2.57 Å and 6 Ru at a mean 3.02 Å", "Voronoi_volume_A3": 13.2}, "guest_off_that_site_A": 0.32, "guest_to_neighbours_A": {"Ru": [2.55, 2.56, 2.85, 2.87], "Al": [2.55, 2.56, 2.71, 2.72, 2.72, 2.73, 2.81, 2.82]}, "guest_Voronoi_volume_A3": 14.0, "largest_move_of_the_host_A": 0.25, "guest_Bader_charge_e": -0.85, "segregation_energy_eV": 0.08}}, {"form": "in place of Ru, 3.3 Å from the plane", "such_places_per_nm2": 0.79, "r²SCAN": {"site_without_the_guest": {"neighbours": "8 Al at a mean 2.57 Å and 6 Ru at a mean 3.02 Å", "Voronoi_volume_A3": 13.2}, "guest_off_that_site_A": 0.32, "guest_to_neighbours_A": {"Al": [2.55, 2.55, 2.72, 2.72, 2.72, 2.73, 2.81, 2.82], "Ru": [2.56, 2.56, 2.85, 2.86]}, "guest_Voronoi_volume_A3": 14.0, "largest_move_of_the_host_A": 0.27, "guest_Bader_charge_e": -0.86, "segregation_energy_eV": 0.09}}, {"form": "in place of Ru, 3.3 Å from the plane", "such_places_per_nm2": 0.79, "r²SCAN": {"site_without_the_guest": {"neighbours": "8 Al at a mean 2.57 Å and 6 Ru at a mean 3.02 Å", "Voronoi_volume_A3": 13.2}, "guest_to_neighbours_A": {"Al": [2.54, 2.57, 2.68, 2.72, 2.72, 2.76, 2.76, 2.85], "Ru": [2.58, 2.61, 2.83, 2.86, 3.21]}, "guest_Voronoi_volume_A3": 13.9, "largest_move_of_the_host_A": 0.21, "guest_Bader_charge_e": -0.84, "segregation_energy_eV": 0.15}}, {"form": "in place of Ru, 3.3 Å from the plane", "such_places_per_nm2": 0.79, "r²SCAN": {"site_without_the_guest": {"neighbours": "8 Al at a mean 2.56 Å and 6 Ru at a mean 3.02 Å", "Voronoi_volume_A3": 13.1}, "guest_to_neighbours_A": {"Al": [2.54, 2.57, 2.68, 2.71, 2.72, 2.75, 2.76, 2.81], "Ru": [2.56, 2.59, 2.85, 2.89]}, "guest_Voronoi_volume_A3": 13.9, "largest_move_of_the_host_A": 0.2, "guest_Bader_charge_e": -0.86, "segregation_energy_eV": 0.15}}, {"form": "in place of Ru, 3.3 Å from the plane", "such_places_per_nm2": 0.79, "r²SCAN": {"site_without_the_guest": {"neighbours": "8 Al at a mean 2.56 Å and 6 Ru at a mean 3.01 Å", "Voronoi_volume_A3": 13.1}, "guest_to_neighbours_A": {"Al": [2.54, 2.57, 2.69, 2.72, 2.72, 2.74, 2.76, 2.81], "Ru": [2.55, 2.59, 2.85, 2.91]}, "guest_Voronoi_volume_A3": 13.9, "largest_move_of_the_host_A": 0.2, "guest_Bader_charge_e": -0.85, "segregation_energy_eV": 0.16}}, {"form": "in place of Ru, 3.3 Å from the plane (the tightest site)", "such_places_per_nm2": 0.79, "r²SCAN": {"site_without_the_guest": {"neighbours": "8 Al at a mean 2.57 Å and 6 Ru at a mean 3.01 Å", "Voronoi_volume_A3": 13.1}, "guest_to_neighbours_A": {"Al": [2.54, 2.58, 2.68, 2.72, 2.72, 2.75, 2.76, 2.85], "Ru": [2.57, 2.6, 2.83, 2.87]}, "guest_Voronoi_volume_A3": 13.9, "largest_move_of_the_host_A": 0.21, "guest_Bader_charge_e": -0.84, "segregation_energy_eV": 0.18}}, {"form": "in place of Ru, 0.9 Å from the plane (the roomiest site)", "such_places_per_nm2": 0.79, "r²SCAN": {"site_without_the_guest": {"neighbours": "3 Ti at a mean 2.68 Å, 6 Al at a mean 2.65 Å and 4 Ru at a mean 3.08 Å", "Voronoi_volume_A3": 14.2}, "guest_off_that_site_A": 0.33, "guest_to_neighbours_A": {"Al": [2.65, 2.65, 2.69, 2.69, 2.72, 2.75], "Ru": [2.72, 2.74, 2.81, 2.95], "Ti": [2.77, 2.84, 3.11]}, "guest_Voronoi_volume_A3": 14.6, "largest_move_of_the_host_A": 0.27, "segregation_energy_eV": 0.3}}], "lowest_form": {"segregation_energy_eV": {"r²SCAN": 0.03, "PBEsol": -0.05, "RPBE": -0.03}, "agreement": "In r²SCAN, PBEsol and RPBE the value is within 0.05 eV of zero."}, "cohesion": {"method": "The cell is parted between its two materials by 13 Å of vacuum, with a dipole correction, and relaxed. The change in the work of separation is the guest's energy on the faces less that in its lowest form at the interface (Rice and Wang's measure), so a positive one strengthens it and a negative one embrittles it. This is ideal brittle parting, with no plasticity, and it matters only as far as the guest gathers there. r²SCAN relaxed 2 of the potential's forms on the faces. The two materials stay joined at the cell's second interface.", "lab_check": "This sort missed its lab check, of the sign of a guest's effect on adhesion. With the guest in the lowest form that counted on either face, r²SCAN (in some cases r²SCAN+rVV10) had the right sign in 12 of 13 cases where it lowers a measured adhesion, and in 6 of 11 where it raises one (3 of 11 before we found values on oxides' faces unsound, and stopped counting them). With the guest kept on the wire's face those were 9 of 13 and 9 of 11. Most of the measurements are loose, and a bare face can be far more reactive than a real one.", "doubts": ["Some of these results are doubtful; see the notes after them."], "with_the_guest_on_the_face_of_the_wire": {"form": "in place of Ru, in the outermost plane of the face of RuAl", "r²SCAN": {"site_without_the_guest": {"neighbours": "6 Al at a mean 2.58 Å and 4 Ru at a mean 2.98 Å"}, "guest_to_neighbours_A": {"Al": [2.63, 2.63, 2.71, 2.71, 2.72, 2.72], "Ru": [2.75, 2.75, 2.84, 2.85]}, "largest_move_of_the_host_A": 0.24, "guest_Bader_charge_e": -0.9, "change_in_work_function_eV": -0.01, "segregation_energy_eV": -1.41}, "change_in_work_of_separation_eV_per_guest": {"r²SCAN": -1.45, "PBEsol": -1.41, "RPBE": -1.29}, "at_this_coverage": {"r²SCAN": {"J_m2": -0.18, "percent_of_the_clean_work": -3.8}}, "agreement": "The methods agree on the sign. In r²SCAN, PBEsol and RPBE it lowers the work of this parting, which may not be the easiest. They span 0.16 eV, or 11% of the largest."}, "with_the_guest_on_the_face_of_the_other_material": "No form there counted, so there's no value, though that parting may be the easier one.", "notes_on_the_results": {"doubts": ["In r²SCAN, PBEsol and RPBE, on the faces, the cell without the guest is magnetic, and the guest can change its moments.", "The clean RuAl parts more easily within itself, so this isn't where the joint would break, and its own atoms may also gain by staying on the other face."]}}, "structure": {"about": "The lowest form at the interface, relaxed in r²SCAN, in Å, from the guest outwards. The interface is normal to z.", "cell": [[8.948, 4.218, 0.0], [-2.983, 12.655, 0.0], [-0.149, -0.954, 22.234]], "atoms": "Si 0.00 0.00 0.00; Ru 0.00 -1.97 -1.63; Ru -0.01 1.97 -1.63; Al 1.62 0.00 -1.98; Al -1.63 0.00 -1.97; Al 1.54 2.20 0.40; Al -1.54 -2.20 0.39; Al -1.55 2.20 0.40; Al 1.55 -2.21 0.40; Al 1.45 -0.01 2.42; Al -1.47 -0.01 2.41; Ru 2.82 0.00 0.33; Ru -2.84 0.00 0.33; Ru 0.01 -2.24 2.75; Ru -0.02 2.24 2.78; Ru -0.01 0.00 -3.92; Ru 2.98 2.12 -1.74; Ru -2.98 -2.11 -1.74; Ru 2.98 -2.11 -1.75; Ru -2.99 2.12 -1.75; Ru 0.01 -4.20 0.36; Ru -0.01 4.20 0.36; Ru 2.94 2.10 2.63; Ru -2.98 2.06 2.62; Ru 2.98 -2.06 2.62; Ru -2.96 -2.13 2.62; Al 1.48 2.11 -3.84; Al 1.49 -2.11 -3.85; Al -1.49 -2.11 -3.85; Al -1.50 2.11 -3.84; Al -1.47 -4.19 -1.79; Al 1.48 -4.20 -1.78; Al 1.46 4.20 -1.79; Al -1.49 4.20 -1.78; Al 4.45 0.00 -1.82; Al -4.46 0.00 -1.82; Al 4.45 -2.12 0.35; Al -4.46 2.12 0.35; Al 4.47 2.11 0.36; Ru 3.02 0.00 -3.98; Ru -3.03 0.00 -3.98; Al 4.49 -0.01 2.29; Al -4.50 -0.01 2.29; Ti -0.84 -1.19 4.86; Al 1.51 4.27 2.30; Al -1.52 -4.27 2.30; Ti 0.91 1.22 4.85; Al 1.59 -4.26 2.35; Al -1.59 4.26 2.35; Ru 3.01 -4.24 0.34; Ru -3.02 4.24 0.34; Ru 3.03 4.24 0.29; Ru -3.03 -4.24 0.29; Ti -1.86 1.51 4.79; Ti 1.91 -1.50 4.83; Ru -0.01 4.21 -3.88; Ru 0.00 -4.20 -3.89; Ti -3.56 -0.85 4.72; Ti 3.59 0.89 4.71; Ti 0.17 -3.77 4.69; Ti -0.17 3.82 4.69; Al 1.47 0.00 -6.04; Al -1.50 0.00 -6.04; Al 4.47 2.11 -3.85; Al 4.49 -2.11 -3.85; Al -4.49 2.11 -3.86; Ru -0.03 2.12 -5.96; Ru 0.00 -2.11 -5.98; Al 4.49 -4.22 -1.79; Al -4.49 4.22 -1.79; Ti -2.62 -3.55 4.69; Ru 2.98 -4.22 -3.89; Ru -2.98 4.22 -3.88; Ru 2.97 4.22 -3.90; Ru -2.97 -4.21 -3.91; Ti 2.62 3.61 4.70; Al -1.50 -6.32 0.33; Al 1.50 6.32 0.32; Al 1.49 -6.33 0.33; Ru 0.00 -6.32 -1.76; Ru -0.01 6.33 -1.76; Al 4.48 -4.21 2.40; Al -4.48 4.22 2.40; Ru 0.00 -6.30 2.55; Ti -4.67 1.75 4.62; Ru 0.00 6.31 2.54; Ti 4.69 -1.74 4.65; Ti 3.07 -3.99 4.85; Ti -3.04 4.03 4.83; Ru 2.97 2.11 -5.97; Ru 3.00 -2.10 -5.96; Ru -2.98 -2.10 -5.99; Ru -3.01 2.11 -5.98; Ti -0.61 0.46 7.11; Ru -2.98 -6.31 -1.76; Ru 2.97 6.32 -1.77; Ru -2.98 -6.31 2.57; Ru 2.97 6.32 2.56; Ti 2.19 0.19 7.12; Ti 0.53 -2.16 7.13; Al -1.51 4.23 -5.98; Al 1.48 4.22 -6.00; Al 1.50 -4.21 -6.01; Al -1.48 -4.21 -6.03; Al 4.51 0.01 -6.06; Al -1.48 -6.32 -3.86; Al -4.52 0.00 -6.06; Al 1.48 6.33 -3.87; Al -1.49 6.33 -3.87; Ti -2.31 -1.90 7.08; Ti 1.06 2.86 7.10; Ti -1.41 -6.15 4.59; Ti 1.40 6.18 4.57; Ti -3.43 0.73 7.02; Ti 1.48 -6.31 4.56; Ti -1.71 3.10 7.12; Ti 3.36 -2.36 7.11; Ru -0.01 0.03 -8.30; Al 1.43 2.12 -7.95; Al 1.55 -2.10 -7.96; Al -1.56 2.13 -7.97; Al -1.48 -2.09 -8.01; Ti 3.86 2.57 7.03; Ti -1.16 -4.46 7.05; Al -4.47 4.22 -5.98; Al 4.47 -4.22 -5.99; Ti 1.65 -4.69 7.09; Ru 0.01 -6.31 -6.00; Ru 0.00 6.33 -6.02; Ru 2.99 0.01 -8.30; Ru -3.01 0.01 -8.33; Ti -0.12 5.44 6.99; Ru -2.98 -8.43 0.36; Ti -4.56 3.29 7.11; Ti 2.73 5.21 6.98; Ti -3.97 -4.27 7.06; Ru -2.96 -6.32 -5.98; Ru 2.96 6.33 -6.01; Ru -0.04 4.19 -8.21; Ru 0.03 -4.17 -8.30; Al 4.45 2.12 -8.00; Al 4.53 -2.11 -7.96; Al -4.52 2.11 -8.02; Ti -0.81 -1.12 9.51; Ti 0.87 1.24 9.53; Ru -3.00 4.21 -8.19; Ru 3.02 -4.19 -8.22; Ru 2.94 4.17 -8.28; Ti 4.50 -4.92 7.12; Ru 2.98 8.44 -3.90; Ru -2.97 -4.22 -8.34; Ti -1.94 1.45 9.52; Ti 1.98 -1.38 9.55; Ti 0.02 -6.99 7.02; Ti -2.79 -6.78 7.05; Ti -3.64 -0.87 9.46; Ti -2.97 -8.43 4.86; Ti 3.66 1.00 9.48; Ti -0.32 3.76 9.54; Ti 0.31 -3.75 9.55; Al -1.44 -6.32 -8.00; Al 1.48 6.32 -8.06; Al -1.48 6.34 -8.05; Ti -2.50 -3.48 9.50; Ti 2.50 3.55 9.49; Ti -0.35 1.49 -10.35; Ti 0.62 -1.20 -10.38; Ti 2.40 1.25 -10.35; Ti -2.10 -0.85 -10.47; Ti -4.77 1.67 9.48; Ti 4.77 -1.64 9.51; Ti -3.14 3.96 9.57; Ti 3.12 -4.01 9.60; Ti 3.38 -1.47 -10.35; Ti -3.16 1.70 -10.43; Ti 1.29 3.89 -10.29; Ti -1.10 -3.59 -10.43; Ti 1.72 -3.83 -10.29; Ti -1.57 4.07 -10.23; Ti 1.32 6.11 9.45; Ti -1.39 -6.11 9.47; Ti 1.45 -6.33 9.46; Ti -3.85 -3.30 -10.43; Ti 4.10 3.65 -10.44; Ti 4.58 -4.04 -10.22; Ti -4.46 4.23 -10.21; Ti 0.07 -6.12 -10.47; Ru 3.00 8.44 -8.19; Ti -2.78 -5.92 -10.39; Ti 0.00 6.35 -10.52; Ti 2.90 6.15 -10.51; Ti -3.00 -8.47 9.59"}, "run_times": ["relaxations with the learned potential PET-MAD, which propose the guest's sites, 3 runs (128 to 192 atoms): 51 to 445 s each on 16 vCPUs (AMD EPYC).", "r²SCAN relaxation, 18 runs (128 to 192 atoms): 80 to 1,444 s each on 8 vCPUs (AMD EPYC, Intel Xeon).", "r²SCAN single point, with a search for lower electronic states, in the DFT code, 10 runs (128 to 192 atoms): 162 to 3,384 s each on 16 vCPUs (AMD EPYC, Intel Xeon).", "r²SCAN single point, with a search for lower electronic states, in the DFT code, 3 runs (128 to 192 atoms): 28 to 59 s each on one H200.", "PBEsol stresses of the perfect crystal, for its lattice, in the DFT code (2 atoms): 5 s on 16 vCPUs (AMD EPYC).", "PBEsol single point, with a search for lower electronic states, in the DFT code, 4 runs (128 to 192 atoms): 18 to 53 s each on one H100.", "PBEsol single point, with a search for lower electronic states, in the DFT code, 3 runs (128 to 192 atoms): 17 to 47 s each on one H200.", "RPBE stresses of the perfect crystal, for its lattice, in the DFT code (2 atoms): 5 s on 16 vCPUs (AMD EPYC).", "RPBE single point, with a search for lower electronic states, in the DFT code, 3 runs (128 to 192 atoms): 18 to 33 s each on one H200.", "RPBE single point, with a search for lower electronic states, in the DFT code, 4 runs (128 to 192 atoms): 21 to 46 s each on one H100.", "r²SCAN relaxation (192 atoms): 27 s on one H200.", "r²SCAN relaxation, 4 runs (192 to 432 atoms): 19 to 58 s each on one H100.", "r²SCAN single point, with a search for lower electronic states, in the DFT code, 5 runs (128 to 432 atoms): 35 to 188 s each on one H100."]}